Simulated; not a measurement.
{"formula": "Pd2ZrSb", "space_group": "P6_3/mmc", "property": "plasma frequency and Fermi velocity", "method": {"name": "r²SCAN", "program": "The DFT code and BoltzTraP2 26.3.1", "known_error": "In our tests on 28 metals, its plasma frequencies missed the measured ones by 13% in the median and were mostly too high, most of all in the magnets Fe and FeSn, at 1.7 and 2.6 times the measured."}, "notes": ["BoltzTraP2 interpolated the bands from 135 irreducible k-points. The sums over the Fermi surface are at 300 K, without spin–orbit coupling. The plasma frequency is Drude's, unscreened. All electrons are taken to have one mean free path λ, which isn't calculated. Correlations that make electrons heavier are left out."], "values": {"plasma_frequency_eV": 3.57, "rms_fermi_velocity_1e5_m_per_s": 3.88, "resistivity_times_mean_free_path_1e-16_ohm_m2": 17.1, "lowest_plasma_frequency_eV": 1.97, "highest_plasma_frequency_eV": 4.15, "resistivity_times_mean_free_path_along_best_axis_1e-16_ohm_m2": 13.1, "resistivity_times_mean_free_path_along_worst_axis_1e-16_ohm_m2": 43.2}, "structure": {"cell": {"a": 4.449, "c": 8.722}, "sites": [["Pd", "4f", "1/3", "2/3", 0.5943], ["Zr", "2c", "1/3", "2/3", 0.25], ["Sb", "2a", 0, 0, 0]], "relaxed_in": "r²SCAN", "starting_structure": "a calculated one from the Alexandria database"}, "ground_state": {"method": "r²SCAN", "program": "dft", "energy_above_hull_meV_per_atom": 89, "magnetic_order": "none"}, "notes_on_the_results": {"notes": ["The plasma frequency is 4.15 eV in the ab plane and 1.97 along c, with a root mean square of 3.57. On their own k-mesh, these sums have 0.61 states per eV and atom at the Fermi level.", "The resistivity times λ is 13.1 × 10⁻¹⁶ Ω m² in the ab plane and 43.2 along c, with a harmonic mean of 17.1."]}, "run_times": {"this_property": ["r²SCAN single point with band energies, 2 runs (8 atoms, 405 k-points): 14 s (bands at 64 k-points) and 25 s (bands at 135 k-points) on 4 vCPUs (Intel Xeon).", "r²SCAN single point with band energies (8 atoms, 405 k-points, bands at 320 k-points): 13 s on 16 vCPUs (AMD EPYC).", "BoltzTraP2, band interpolation and Boltzmann transport, 2 runs (8 atoms, 6 bands): 5 s (64 irreducible k-points) and 5 s (135 irreducible k-points) on 4 vCPUs (AMD EPYC).", "Together these used 6.7 vCPU-minutes."]}}